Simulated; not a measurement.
{"formula": "BaCu(SeO4)2", "space_group": "P-1", "property": "a calculation that gave no result", "of": {"calculation": "magnetocrystalline anisotropy", "settings": {"functional": "r2SCAN", "self-consistent": false}}, "method": {"name": "magnetocrystalline anisotropy, for the crystal as relaxed in r²SCAN+U (U = 3 eV on Cu)", "program": "dft"}, "notes": ["The remaining notes are on the crystal's structure and ground state.", "In our tests on ten oxides and oxychlorides of divalent Cu, the gap in r²SCAN with a U missed measured ones by 0.4 eV on average, and was from 1.0 too narrow to 0.4 too wide.", "r²SCAN+U can choose the wrong magnetic order, or give one to a crystal that really has none.", "With a U, an order of the d orbitals can distort a crystal far more than it really does."], "caution": "The crystal's structure or ground state is in some doubt; see the notes after the results.", "structure": {"cell": {"a": 4.937, "b": 5.008, "c": 8.048, "alpha": 88.13, "beta": 72.35, "gamma": 61.76}, "sites": [["Ba", "1a", 0, 0, 0], ["Cu", "1g", 0, 0.5, 0.5], ["Se", "2i", 0.4988, 0.7442, 0.277], ["O", "2i", 0.1421, 0.7522, 0.3376], ["O", "2i", 0.2258, 0.5429, 0.656], ["O", "2i", 0.3658, 0.3285, 0.9401], ["O", "2i", 0.4645, 0.0757, 0.3245]], "relaxed_in": "r²SCAN+U (U = 3 eV on Cu)", "starting_structure": "a calculated one from the Alexandria database"}, "ground_state": {"method": "r²SCAN+U", "program": "dft", "energy_above_hull_meV_per_atom": 37, "magnetic_order": "ferromagnetic", "kind_of_order_is_decided_in_this_method": false}, "notes_on_the_results": {"notes": ["The anisotropy is not settled, since second variation couldn't be solved, and self-consistent runs alone aren't made for an order of so low a symmetry. The finest k-mesh has 75 points, with a smearing of 0.05 eV.", "The remaining notes are on the crystal's structure and ground state.", "The crystal's relaxation began in space group R-3 with 12 atoms in the primitive cell, and didn't keep that symmetry.", "The magnetic order is undecided, since the lowest states are too close to rank with confidence.", "The gap depends on the order: in r²SCAN+U and on the same k-points, another state, with opposed spins and no net moment, has a gap that is 0.12 eV wider."]}, "run_times": {"this_calculation": ["r²SCAN single point with force-theorem magnetic anisotropy, stopped by an error (12 atoms, 75 k-points, spin-polarised): 24 s on 16 vCPUs (AMD EPYC).", "r²SCAN single point (12 atoms, 75 k-points, spin-polarised): 52 s on 4 vCPUs (AMD EPYC).", "pymatgen, Ewald sums of magnetic dipoles: 1 s on 4 vCPUs (AMD EPYC).", "Together these used 9.9 vCPU-minutes."]}}